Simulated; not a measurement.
{"property": "formation energy of a vacancy, by several methods", "host": "La2O3", "host_structure": "hexagonal", "defect": "neutral vacancy of O, on that one of its 2 unlike sites whose bonds in r²SCAN's perfect crystal are about La 2.73, La 2.73, La 2.73, La 2.73, La 2.73, La 2.73 Å", "charge": 0, "unpaired_electrons": 0, "definition": "The energy to take one atom of O out of the crystal and into half a free O₂ molecule in its triplet, which each method calculates in a box of 11 Å at Γ, with no empirical correction. The vacancy was relaxed from one slightly shaken start, and no other form or spin was sought. The neutral state needn't be the stable one.", "in_every_method": "The structures are r²SCAN's, in fixed supercells on the host's r²SCAN lattice, and the other methods' values are at those. A method shares the doubts of those that it builds on. There is no zero-point, thermal or spin–orbit term, and the two functionals have no added dispersion term. The values are for supercells with no spin polarisation, and a state with opposite moments on two parts of the defect can be lower.", "check_against_measurements": "The measured energies are few and unsure, and were converted to these references. Those of O vacancies are in MgO, SrO, BaO, Cu₂O and ThO₂, where ThO₂'s is of an ionised vacancy, and the methods agree far better with each other than with MgO's, BaO's and ThO₂'s. Those of F centres are in CsCl, CsBr and CsI.", "methods": [{"method": "r²SCAN", "program": "dft", "how": "Plane-wave PAW DFT at 520 eV, in 240 sites. The structures were relaxed with Γ alone, and the value is from single points with one mean-value k-point.", "known_error": "It missed 5 measured O vacancies by 0.98 eV on average (at worst 1.89 too low), and 3 F centres by 0.27.", "formation_energy_eV": 6.6}, {"method": "HSE06", "program": "dft", "how": "r²SCAN's value, plus the change from r²SCAN to HSE06 in self-consistent single points, in 90 sites at 520 eV with 2×2×2 k-points.", "known_error": "It missed 5 measured O vacancies by 1.25 eV on average (at worst 2.31 too low), and 3 F centres by 0.53.", "formation_energy_eV": 6.22}, {"method": "RPA+ on r²SCAN's orbitals", "program": "dft", "how": "r²SCAN's value, plus the change from r²SCAN to exact exchange with random-phase correlation and a local short-range correction, evaluated once on r²SCAN's orbitals. That is for the whole cell of 90 sites at 500 eV, without the cores' correlation, at the one k-point (½, ½, 0).", "known_error": "It missed 5 measured O vacancies by 0.90 eV on average (at worst 1.82 too low), and 3 F centres by 0.13.", "formation_energy_eV": 6.68, "each_run_with_its_scf": ["33.1 minutes on 32 vCPUs, with 26 GiB", "34.0 minutes on 32 vCPUs, with 26 GiB", "0.5 minutes on 32 vCPUs, with 3 GiB"]}, {"method": "RPA+ on HSE06's orbitals", "program": "dft", "how": "HSE06's value, plus the change from HSE06 to exact exchange with random-phase correlation and a local short-range correction, evaluated once on HSE06's orbitals. That is for the whole cell of 90 sites at 500 eV, without the cores' correlation, at the one k-point (½, ½, 0).", "known_error": "It missed 5 measured O vacancies by 0.86 eV on average (at worst 1.76 too low), and 3 F centres by 0.12.", "formation_energy_eV": 6.63, "each_run_with_its_scf": ["44.4 minutes on 32 vCPUs, with 42 GiB", "38.9 minutes on 32 vCPUs, with 42 GiB", "1.1 minutes on 32 vCPUs, with 3 GiB"]}, {"method": "CCSD(T) embedded in RPA+", "program": "dft", "how": "The value in RPA+ on HSE06's orbitals, plus the change when coupled cluster with singles, doubles and perturbative triples replaces it for 56 electrons on and around 1 O and 6 La in the perfect crystal, and for the same region with its defect, in the same cell and at the same k-point. It keeps about 8 to 11 virtual natural orbitals for each occupied one, with an MP2 correction for more. The rest of the crystal stays in RPA+. The molecule is wholly in CCSD(T).", "known_error": "It missed 5 measured O vacancies by 0.84 eV on average (at worst 1.71 too low), and 3 F centres by 0.05. More virtual orbitals raised MgO's by 0.03 eV, but a Schottky pair's in NaCl by 0.27. No larger region was tried, and it could move a value by tenths of an eV.", "formation_energy_eV": 6.87, "each_run_with_its_scf_and_rpa": ["86.6 minutes on 32 vCPUs, with 42 GiB", "77.3 minutes on 32 vCPUs, with 42 GiB", "1.1 minutes on 32 vCPUs, with 3 GiB", "3.3 minutes on 32 vCPUs, with 8 GiB"]}], "warnings_in_those_runs": {"correlation_precision": "With these settings, the correlated method runs partly below double precision."}, "structures": {"about": "r²SCAN's places in the smaller cell, in Å, of the atoms near the change, in the perfect crystal and then with each defect. A star marks CCSD(T)'s region.", "unit_cell_ang": [[3.936, 0.0, 0.0], [-1.968, 3.408, 0.0], [0.0, 0.0, 6.124]], "supercell_ang": [[-5.904, 10.225, 0.0], [-5.904, -10.225, 0.0], [0.0, 6.817, 12.248]], "atoms": ["O* 0.00 0.00 0.00 → absent", "La* -1.97 -1.14 1.51 → -2.01 -1.16 1.55", "La* 0.00 -2.27 -1.51 → 0.00 -2.32 -1.55", "La* -1.97 1.14 -1.51 → -2.01 1.16 -1.55", "La* 0.00 2.27 1.51 → 0.00 2.32 1.55", "La* 1.97 1.14 -1.51 → 2.01 1.16 -1.55", "La* 1.97 -1.14 1.51 → 2.01 -1.16 1.55", "O -1.97 -1.14 -2.17 → -1.95 -1.13 -2.17", "O 0.00 -2.27 2.17 → 0.00 -2.25 2.17", "O -1.97 1.14 2.17 → -1.95 1.13 2.17", "O 1.97 1.14 2.17 → 1.95 1.13 2.17", "O 0.00 2.27 -2.17 → 0.00 2.25 -2.17", "O 1.97 -1.14 -2.17 → 1.95 -1.13 -2.17"]}, "run_times": ["r²SCAN relaxation of the crystal, in the DFT code (5 atoms): 18 s on 16 vCPUs (AMD EPYC).", "r²SCAN relaxation, in the DFT code, 3 runs (2 to 239 atoms): 8 to 96 s each on 16 vCPUs (AMD EPYC).", "r²SCAN single point, in the DFT code, 5 runs (2 to 240 atoms): 11 to 128 s each on 16 vCPUs (AMD EPYC).", "HSE06 single point, in the DFT code, 3 runs (2 to 90 atoms): 15 to 220 s each on 16 vCPUs (AMD EPYC).", "RPA+ single point on r²SCAN's orbitals, in the DFT code, 2 runs (89 to 90 atoms): 1,986 to 2,042 s each on 32 vCPUs (AMD EPYC).", "RPA+ single point, in the DFT code, 2 runs (2 atoms): 34 to 67 s each on 32 vCPUs (Intel Xeon).", "RPA+ single point on HSE06's orbitals, in the DFT code, 2 runs (89 to 90 atoms): 2,336 to 2,664 s each on 32 vCPUs (AMD EPYC).", "CCSD(T) within RPA+ single point on HSE06's orbitals, in the DFT code, 2 runs (89 to 90 atoms): 4,637 to 5,195 s each on 32 vCPUs (AMD EPYC).", "CCSD(T) within RPA+ single point, in the DFT code (2 atoms): 201 s on 32 vCPUs (Intel Xeon)."]}